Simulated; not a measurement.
{"formula": "Ni3Pd2Se8", "space_group": "C2/m", "property": "orbital make-up of the electronic states", "method": {"name": "r²SCAN, with Löwdin's projections of the states", "program": "our DFT code", "known_error": "In our tests on 61 crystals, our DFT code and VASP agreed within 0.05 eV on a centre and 1 point on a share nine times in ten, but another choice of orbitals often changes a share by 10 to 60% of itself, and typically moves a centre by 0.1 eV, or by 0.3 for an early metal's d and 0.7 for a metal's p."}, "notes": ["Our DFT code projects the states on free atoms' orbitals, made orthogonal by Löwdin's method, and our own script averages over energy, so counts and shares are approximate.", "A shell's centre is the mean energy of the middle 80% of its filled states, over all its element's atoms, and its marks are the means around their 10% and 90% points. Its count includes its share of the bonds, so a formally empty shell has one too.", "Energies are from the Fermi level, and states are counted down to −12 eV, or −17 for Se 4p. A shell may have gaps between its marks, so its centre is a mean and needn't be a level. Weight in a distant band can pull a mark far out, and the centre too.", "Densities of states are of both spins, and are converged to about 5%, except beside narrow peaks and in dips. Those at the Fermi level are averaged over about 0.1 eV, so beside a steep edge they take in its tail.", "The rest of the states lies in shells that aren't named, such as most elements' outer s, or in no orbital, as between the atoms. Most metals' empty p shells aren't projected on, so their neighbours' counts and shares take in part of that weight.", "These states are calculated without spin–orbit coupling, which would split Se 4p."], "values": {"filled_shells": {"Ni 3d": {"electrons_per_atom": 8.6, "centre_eV": -2.59, "lower_mark_eV": -4.4, "upper_mark_eV": -1.3}, "Pd 4d": {"electrons_per_atom": 9.0, "centre_eV": -3.23, "lower_mark_eV": -5.4, "upper_mark_eV": -1.3}, "Se 4p": {"electrons_per_atom": 4.3, "centre_eV": -3.82, "lower_mark_eV": -6.2, "upper_mark_eV": -0.9}}, "states_at_the_fermi_level_per_eV_per_atom": 0.48, "mean_states_per_eV_per_atom_in_ranges_from_the_fermi_level": {"−1.5 to 0 eV": 0.56, "−0.3 to 0 eV": 0.62, "0 to 0.3 eV": 0.43, "0 to 1.5 eV": 0.64}, "shares_at_the_fermi_level_percent": {"Se 4p": 57, "Ni 3d": 23, "Pd 4d": 15, "the rest": 6}, "states_at_the_fermi_level_per_eV_per_atom_of_its_element": {"Ni 3d": 0.47, "Pd 4d": 0.47, "Se 4p": 0.45}}, "structure": {"cell": {"a": 10.741, "b": 7.208, "c": 6.464, "beta": 98.38}, "sites": [["Ni", "2a", 0, 0, 0], ["Ni", "4h", 0, 0.2473, 0.5], ["Pd", "4i", 0.2846, 0, 0.9425], ["Se", "4i", 0.1161, 0, 0.3617], ["Se", "4i", 0.376, 0, 0.5955], ["Se", "8j", 0.1148, 0.2347, 0.8471]], "relaxed_in": "r²SCAN", "starting_structure": "a calculated one from the Alexandria database"}, "ground_state": {"method": "r²SCAN", "program": "our DFT code", "energy_above_hull_meV_per_atom": 68, "magnetic_order": "none"}, "notes_on_the_results": {"notes": ["Within 1.5 eV of the Fermi level the density of states, per eV and atom and averaged over about 0.1 eV, is highest (0.82) at +0.60 eV. Within 1.5 eV of the Fermi level it is lowest (0.34) at −0.80 eV."]}, "run_times": {"this_property": ["Our DFT code, r²SCAN single point with density of states (13 atoms, 6×6×6 k-mesh, 11×11×11 k-mesh for the density of states): 89 s on 16 vCPUs (Intel Xeon)."]}}